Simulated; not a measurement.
{"formula": "Mg5Ga", "space_group": "Amm2", "property": "plasma frequency and Fermi velocity", "method": {"name": "r²SCAN", "program": "The DFT code and BoltzTraP2 26.3.1", "known_error": "In our tests on 28 metals, its plasma frequencies missed the measured ones by 13% in the median and were mostly too high, most of all in the magnets Fe and FeSn, at 1.7 and 2.6 times the measured."}, "notes": ["BoltzTraP2 interpolated the bands from 1900 irreducible k-points. The sums over the Fermi surface are at 300 K, without spin–orbit coupling. The plasma frequency is Drude's, unscreened. All electrons are taken to have one mean free path λ, which isn't calculated. Correlations that make electrons heavier are left out."], "values": {"plasma_frequency_eV": 6.49, "rms_fermi_velocity_1e5_m_per_s": 9.75, "resistivity_times_mean_free_path_1e-16_ohm_m2": 12.1, "lowest_plasma_frequency_eV": 6.09, "highest_plasma_frequency_eV": 6.88, "resistivity_times_mean_free_path_along_best_axis_1e-16_ohm_m2": 10.9, "resistivity_times_mean_free_path_along_worst_axis_1e-16_ohm_m2": 13.3}, "structure": {"cell": {"a": 5.022, "b": 3.177, "c": 15.904}, "sites": [["Mg", "2a", 0, 0, 0], ["Mg", "2a", 0, 0, 0.3283], ["Mg", "2a", 0, 0, 0.6611], ["Mg", "2b", 0.5, 0, 0.2098], ["Mg", "2b", 0.5, 0, 0.8888], ["Ga", "2b", 0.5, 0, 0.5505]], "relaxed_in": "r²SCAN", "starting_structure": "a calculated one from the Alexandria database"}, "ground_state": {"method": "r²SCAN", "program": "dft", "energy_above_hull_meV_per_atom": 53, "magnetic_order": "none"}, "notes_on_the_results": {"notes": ["The plasma frequency is 6.88 eV along a, 6.49 along b and 6.09 along c, with a root mean square of 6.49. On their own k-mesh, these sums have 0.36 states per eV and atom at the Fermi level.", "The resistivity times λ is 10.9 × 10⁻¹⁶ Ω m² along a, 12.4 along b and 13.3 along c, with a harmonic mean of 12.1."]}, "run_times": {"this_property": ["r²SCAN single point with band energies (6 atoms, 360 k-points, bands at 112 k-points): 16 s on 4 vCPUs (AMD EPYC).", "r²SCAN single point with band energies, 6 runs (6 atoms, 360 k-points): from 9 s (bands at 320 k-points) to 23 s (bands at 1,900 k-points) on 16 vCPUs (AMD EPYC), summing to 75 s.", "BoltzTraP2, band interpolation and Boltzmann transport, 4 runs (6 atoms, 6 bands): from 10 s (112 irreducible k-points) to 28 s (1,900 irreducible k-points) on 4 vCPUs (AMD EPYC), summing to 63 s.", "Together these used 25 vCPU-minutes."]}}